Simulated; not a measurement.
{"formula": "Zn4MnSe4S", "space_group": "Imm2", "property": "lattice thermal conductivity", "of": {"temperature_K": 600}, "method": {"name": "the phonons' Boltzmann equation with three-phonon, four-phonon and isotope scattering but none by spins, and wave-like tunnelling between branches, on forces from r²SCAN", "program": "The DFT code, phono3py 4.13 and FourPhonon 1.3, with our own scripts for the force constants", "known_error": "In our tests near 300 K, some in PBEsol, crystals that were too anharmonic for this method or had imaginary modes came out at 0.3 to 4 times the measured value."}, "notes": ["Se and S are ordered here on sites with like surroundings, over which a real sample may mix them at random. The conductivity is the ordered model's. Scattering by disorder is left out, so the disordered alloy's may be several times lower, above all where it mixes unlike masses.", "An element's sites are numbered in the order in which the structure lists them.", "Wavevectors q are in the reciprocal axes of the conventional cell. After ≡ comes the shortest equivalent one.", "The remaining notes are on the crystal's structure and ground state.", "r²SCAN can choose the wrong magnetic order, or give one to a crystal that really has none."], "caution": "Some of these results are doubtful; see the notes after them.", "structure": {"cell": {"a": 3.992, "b": 19.918, "c": 5.66}, "sites": [["Zn", "4d", 0, 0.2011, 0], ["Zn", "4d", 0, 0.4024, 0.0028], ["Mn", "2a", 0, 0, 0.0317], ["Se", "4d", 0, 0.1, 0.7536], ["Se", "4d", 0, 0.3017, 0.7516], ["S", "2b", 0, 0.5, 0.7696]], "relaxed_in": "r²SCAN", "starting_structure": "a calculated one, made by putting other elements into a structure from the Materials Project or the Crystallography Open Database and relaxing it with the learned potential PET-OMat"}, "values": {"conductivity_W_per_m_K": null}, "ground_state": {"method": "r²SCAN", "program": "dft", "energy_above_hull_meV_per_atom": 13, "magnetic_order": "antiferromagnetic"}, "notes_on_the_results": {"notes": ["The conductivity isn't settled, since in displacements as large as thermal motion's at 600 K the cubic forces are 30.8% of the harmonic ones, and we trust force constants of the lattice at rest only up to 30%. Its phonons' widths are on average 3.2% of their frequencies. The fitted force constants give no imaginary phonon.", "The solution itself came to 5.47 W/(m K), as a mean over directions. That and the figures below may be far off, and count as no values. In our tests, crystals that were too anharmonic mostly came out at 0.4 to 0.9 times their measured conductivities, but CuI at 4 times. The force constants were fitted to the forces in 70 randomly displaced supercells, with Born charges found by perturbation theory with PBEsol+U, on the crystal as relaxed in that, with a U of 3.9 eV on Mn.", "By direction, the solution came to 6.06 W/(m K) along a, 4.76 along b and 5.59 along c.", "The forces are those of the antiferromagnetic state that was calculated, at 0 K. Its spins then have less symmetry than the crystal, so the fit averages the force constants over their domains, and misses the harmonic forces by 0.9%. Heat that the spins carry is left out, and so is their scattering of phonons. That scattering would lower the lattice's part, above all where the spins are disordered. In our test at 300 K, MnF₂, MnO and MnTe, and NiO and Fe₂O₃ with a U, came out at 0.7 to 1.4 times their measured conductivities, but Cr₂O₃ at 3.4 times.", "The heat capacity is 1.81 MJ/(m³ K). In displacements as large as classical thermal motion's, the cubic forces are 31% of the harmonic ones. The strongest bonds set that figure, which says little of a loosely held atom. Over all the modes, most of which carry little heat, the phonons' widths are on average 3.2% of their frequencies, and would be 1.8% without four-phonon scattering. Four-phonon collisions make 24% of the scattering of those that carry the heat.", "Half of the heat is carried by phonons below 38 cm⁻¹, and nine tenths below 96, in a spectrum that reaches 316 and whose widest gap runs from 242 to 282. Half is carried by free paths of over 88 nm, in modes that hold 0.70% of the heat capacity. Half is carried by phonons that are faster than 2.3 km/s, and half by those that live longer than 34 ps. These medians follow whichever modes still carry the heat, so more scattering can raise them.", "By frequency, in steps of 20 cm⁻¹ from zero, the shares of the heat are 16, 38, 22, 10, 4, 4 and 1%, with 4% above 140. By branch, counted from the lowest at each wavevector, the first 6 carry 29, 24, 22, 5, 3 and 2%, and the other 24 together 16%.", "These are the 8 modes with the largest shares of the heat on this mesh of 990 wavevectors, each with its number of equivalent wavevectors, its frequency, speed and lifetime, and their joint share: branch 3 at q = (1/15, 1/3, 0), ×4, 33 cm⁻¹, 4.1 km/s, 72 ps, 2.8%; branch 3 at q = (1/15, 0, 0), ×2, 26 cm⁻¹, 4.6 km/s, 92 ps, 2.6%; branch 3 at q = (0, 0, 1/11), ×2, 23 cm⁻¹, 4.2 km/s, 110 ps, 2.5%; branch 3 at q = (1/15, 1/3, 1/11), ×8, 42 cm⁻¹, 4.2 km/s, 35 ps, 2.4%; branch 3 at q = (0, 1/3, 0), ×2, 26 cm⁻¹, 4.5 km/s, 86 ps, 2.4%; branch 3 at q = (0, 1/3, 1/11), ×4, 38 cm⁻¹, 4.7 km/s, 43 ps, 2.1%; branch 1 at q = (1/15, 1/3, 1/11), ×8, 18 cm⁻¹, 2.1 km/s, 110 ps, 2.0%; branch 2 at q = (0, 0, 1/11), ×2, 14 cm⁻¹, 2.6 km/s, 200 ps, 1.7%. The modes nearest Γ also stand for the longer waves that the mesh misses, so their shares, and those of the lowest frequencies, depend on the mesh. The four-phonon rates are sampled at random, so the lifetime and share of a mode that is scattered mostly that way can be far off.", "It would be 35% higher without four-phonon scattering, 1% higher with one isotope of each element, and 1% lower by relaxation times, which treat every collision as resisting the flow. Tunnelling between modes gives 5% of it, or 0.25 W/(m K), which is left out of the shares of the heat above. Our own correction for the longest sound waves, which phono3py's mesh samples poorly, gives 13% of the conductivity. In grains of 100 nm, whose walls scatter every phonon, it is 3.13 W/(m K), or 57% as much. That includes 0.25 W/(m K) of tunnelling, which was calculated again with the walls' scattering added to the modes' widths. Of the heat in those grains, tunnelling aside, half is carried below 53 cm⁻¹ and nine tenths below 120, and the lowest three branches carry 59%. With tunnelling, the conductivity within such a grain is 3.70 W/(m K) along a, 2.60 along b and 3.11 along c. Tunnelling isn't calculated again for the mean values without four-phonon scattering and with one isotope of each element, but is held at 0.25 W/(m K).", "By the fitted force constants, the lowest optical mode at Γ is 51 cm⁻¹, moving the atoms mostly along a, with 50% of its kinetic energy on Se (37% on Se1 and 13% on Se2) and 50% on Zn (36% on Zn2 and 13% on Zn1); and the lowest mode of the waves that double the cell, at the zone-boundary point q = (0, 0, 1) ≡ (0, 1, 0), is 27 cm⁻¹, moving the atoms mostly along a, with 54% of its kinetic energy on Se (36% on Se2 and 17% on Se1) and 46% on Zn (32% on Zn1 and 15% on Zn2). Under 40 cm⁻¹ the fit can be off by tens of cm⁻¹, and can hide a weak instability. A mode can be low because its atoms are heavy, so these shares needn't show which atom is held most loosely.", "A separate calculation of its harmonic spectrum, by frozen waves, found no imaginary mode at its own wavevectors.", "The remaining notes are on the crystal's structure and ground state.", "Without a U, the gap in r²SCAN of a compound with moments on an open d shell can be several times too narrow."]}, "run_times": {"this_property": ["Drawing of randomly displaced supercells: 1 s on 4 vCPUs (AMD EPYC).", "r²SCAN single point, 74 runs (spin-polarised): from 20 s (60 atoms, 6 k-points) to 3.0 min (100 atoms, 9 k-points) on 16 vCPUs, summing to 68 min.", "PBEsol+U single point (20 atoms, 24 k-points, spin-polarised): 24 s on 4 vCPUs (AMD EPYC).", "PBEsol+U single point (20 atoms, 100 k-points, spin-polarised): 21 s on 16 vCPUs (AMD EPYC).", "PBEsol+U relaxation (20 atoms, 24 k-points, spin-polarised, 5 steps): 16 s on 16 vCPUs (AMD EPYC).", "PBEsol+U single point with band energies, 2 runs (20 atoms, 100 k-points, spin-polarised): 26 s (bands at 16 k-points) and 42 s (bands at 57 k-points) on 16 vCPUs (AMD EPYC).", "PBEsol+U DFPT permittivity and Born charges with their ground state (20 atoms, 36 k-points, 243-point k-mesh for the density and further k-points of its own for the field's response, spin-polarised): 2.9 min on 32 vCPUs (AMD EPYC).", "phono3py and FourPhonon, phonon Boltzmann transport with three-phonon scattering and randomly sampled four-phonon processes, after a fit of force constants to given forces (10 atoms, 990 three-phonon q-points): 4.0 min on 16 vCPUs (AMD EPYC).", "Together these used 21 vCPU-hours."]}}